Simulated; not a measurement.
{"formula": "Na5TaS4Br2", "space_group": "Amm2", "property": "effective masses", "method": {"name": "r²SCAN+rVV10 without spin–orbit coupling or phonons, as the bare bands' conductivity masses, averaged over each edge's carriers at 300 K", "program": "The DFT code and BoltzTraP2 26.3.1", "known_error": "In our tests against HSE06 with spin–orbit coupling, r²SCAN's mean masses were 8% off for the electrons of 12 semiconductors and 13% off for the holes of nine, which were mostly too light."}, "notes": ["A carrier's mass is the harmonic mean over directions.", "The distance to the next band is the least at one k-point, among the states within 0.1 eV of the edge.", "Coordinates of k are in the reciprocal axes of the conventional cell.", "The remaining notes are on the crystal's structure and ground state.", "The gap in r²SCAN+rVV10 is typically 20 to 30% too narrow, by our tests."], "values": {"electron_mass_mₑ": 1.6, "electron_masses_by_direction_mₑ": {"along b": 1.1, "along c": 1.2, "along a": 14}, "electron_density_of_states_mass_mₑ": 2.2, "effective_density_of_conduction_states_at_300_K_per_cm3": 8e+19, "conduction_bottom_at": "zone-boundary point k = (0, 1, 0)", "distance_to_the_next_conduction_band_eV": 0.02, "hole_mass_mₑ": 1.4, "hole_masses_by_direction_mₑ": {"along b": 0.57, "along c": 3.0, "along a": 32}, "hole_density_of_states_mass_mₑ": 2.6, "effective_density_of_valence_states_at_300_K_per_cm3": 1.1e+20, "valence_top_at": "zone-boundary point k = (0.5, 1, 0)", "distance_to_the_next_valence_band_eV": 0.18}, "structure": {"cell": {"a": 8.305, "b": 11.003, "c": 6.88}, "sites": [["Na", "2a", 0, 0, 0], ["Na", "8f", 0.2633, 0.1927, 0.4762], ["Ta", "2b", 0.5, 0, -0.0042], ["S", "4c", 0.2814, 0, 0.1954], ["S", "4e", 0.5, 0.1649, 0.7944], ["Br", "4d", 0, 0.1919, 0.7386]], "relaxed_in": "r²SCAN+rVV10", "starting_structure": "a calculated one from the Alexandria database"}, "ground_state": {"method": "r²SCAN+rVV10", "program": "dft", "energy_above_hull_meV_per_atom": 46, "magnetic_order": "none"}, "run_times": {"this_property": ["r²SCAN+rVV10 single point with band energies, 5 runs (12 atoms, 36 k-points): from 10 s (bands at 40 k-points) to 39 s (bands at 320 k-points) on 16 vCPUs, summing to 1.8 min.", "BoltzTraP2, band interpolation and Boltzmann transport (12 atoms, 5 bands, 412 irreducible k-points): 5 s on 4 vCPUs (AMD EPYC).", "Together these used 29 vCPU-minutes."]}}